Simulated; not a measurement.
{"step": "Ir(EtCp)(cod)* → Ir(cod)* + (EtCp)*", "covered_by": "CO*, 9 in the cell, or 5.6 a nm²", "abbreviations": {"EtCp": "ethylcyclopentadienyl, C7H9", "cod": "1,5-cyclooctadiene, C8H12"}, "face": "Ir(111)", "about": "Part of a network of reactions for the thermal atomic layer deposition of Ir on itself. The slab was cut from the crystal at rev-vdW-DF2's lattice (a = 3.859 Å), and is 11.1 Å thick, with its lowest 67% of atoms held. In rev-vdW-DF2's tests of this slab with Cl, CO and an adatom, a finer k-mesh than the energies' moved an energy of adsorption by up to 0.02 eV (1.0%), a wider cell (where the site was the same) by 0.05 eV (2.3%), and more held layers by 0.06 eV (2.9%), where the percentages are of those energies' mean size.", "method": "Plane-wave PAW DFT in our DFT code. rev-vdW-DF2 made the structures and vibrations, from starts that learned potentials proposed, and r²SCAN+rVV10, optB88-vdW and RPBE are single points on those structures. optB88-vdW is close kin to rev-vdW-DF2, so their agreement shows little. RPBE has no dispersion, so it binds large fragments too weakly, to the slab and to each other. A star marks what is adsorbed. Energies are electronic, with no zero-point energy unless they say so. PET-MAD ran with D3 dispersion. The slab is Ir150, with its lowest 100 atoms held, in a cell of 1.61 nm² by 32.5 Å, with a dipole correction. Its k-mesh is 2×2 shifted for structures and 3×3 shifted for energies, which are extrapolated from a Gaussian smearing of 0.2 eV. Each energy had a search for lower electronic states. rev-vdW-DF2's also tested for a magnet, and the other methods have spin only where it found one. In a bond or a structure the slab's atoms are marked (s) and the layer's (l), and z is from the slab's highest atom under the layer alone. Atoms count as bonded within 1.22 times the sum of their covalent radii plus 0.1 Å, and hollows of different stacking aren't told apart. Wavenumbers are with the slab held still, so by the reduced mass the stretch of a bond to one of its atoms is too low, by up to about half where that atom is much the lighter. The layer is held still too, so the stretch of a heavy atom's bond to one of its light atoms can be several times too low. The layer's copies are spectators, and whatever the equation names is added to them. Every structure has that same count, which stay whole on the slab but are arranged anew, and its energy is taken against the layer alone, as its own search arranged it, which needn't be the lowest way. What is added can squeeze the spectators into the rest of a small cell, which can cost more than on a wide face at this coverage. Only a metal atom that is added, bare or in a complex, may bond to spectators, and not if one of its ligands is their like. Any other bond to one counts as another species, and so as another step. Whether such a layer would form, or last at a process's temperature, isn't tested here. Each reactant and product is at its lowest found, in a cell of its own with the whole layer. But Ir(EtCp)(cod)* was sought by landing the free molecule, so a lower form may lie behind a barrier. A path may pass through such a form, and the values still count from the given one.", "the_layer_alone_in_rev-vdW-DF2": {"copies_by_their_bonds": {"C to 1 Ir": 9}}, "search": "The learned potential PET-MAD began 32 scans, tried tops in 80 further arrangements of the spectators, and refined the lowest. DFT tried 3 of its lowest paths, and a lower one may exist. Moves between sites, of the spectators too, are taken to be faster than the step.", "known_errors": ["Against 15 barriers of small molecules on Ru, Rh, Ir and NiAl, derived from measurements (three are those of functionals that match molecular beams, one of them RPBE), the mean absolute error was 0.41 eV (46% of the mean size) in rev-vdW-DF2, 0.50 (55%) in r²SCAN+rVV10, 0.35 (39%) in optB88-vdW and 0.16 (18%) in RPBE. On average rev-vdW-DF2 put the 7 from the gas 0.56 eV (77%) too low, the 5 splittings on the surface 0.29 eV (31%) too low and the 3 recombinations 0.28 eV (22%) too high. In rev-vdW-DF2, 29 differences between them of over 0.2 eV (0.87 on average) were 58% off, and 86% had the right sign. So rev-vdW-DF2 missed our pass mark (0.2 eV and 25%, with differences under 50% off and 85% right in sign). RPBE met it. Trends between faces are barely tested. No measured case had a halogen, a precursor or a large ligand, or was on Mo or a silicide.", "In all 26 whole reactions that were checked against tabulated enthalpies (of metal halides, carbonyls and RuO₄), all four methods put the way from the gaseous precursor to the film too far uphill, by a mean 1.6 to 1.9 eV a molecule (47% to 57% of the mean size). Their spread doesn't show this error, and how it's shared among the steps is unknown.", "That check is of clean faces. Among spectators only two values were checked, water's binding among O on Ru and CO's barrier to burning among O on Rh (with 0.44 of a layer, against the measured 0.5), and the mean absolute error was 0.18 eV (20% of the mean size) in rev-vdW-DF2, 0.33 (37%) in r²SCAN+rVV10, 0.18 (21%) in optB88-vdW and 0.27 (30%) in RPBE. These are too few for a pass.", "A lower arrangement may exist. A fragment that is no step's reactant has seldom had such a start.", "Of 161 random states and tops on covered faces, a search twice as long from another seed found one lower by over 0.1 eV for 29 (18%), by 1.12 eV at most, and only a higher one for 25. It found one for 1 of the 2 that had none.", "In 14 random cases with no spin in the narrower cells, VASP's r²SCAN+rVV10 gave the saddles' heights over their two ends within 0.008 eV of this program's on average (1.0% of their mean size), and 0.04 eV at worst."], "outcome": "The top is a saddle that was converged on DFT's forces, with a negative curvature along its mode. DFT relaxations from its two sides gave the structures before and after it. Those could stop at 0.05 eV/Å, so either may be a shelf and no true minimum. It's the highest point of a path of several stages, not all of which DFT followed. The reactants are still whole on both sides of this saddle, so it only changes how they're bound. ", "top_above_the_reactants_eV": {"covered": {"r²SCAN+rVV10": 1.25, "optB88-vdW": 1.37, "RPBE": 1.87}, "clean": {"r²SCAN+rVV10": 0.89, "optB88-vdW": 0.9, "RPBE": 1.37}}, "top_above_the_free_molecule_eV": {"covered": {"r²SCAN+rVV10": -0.52, "optB88-vdW": -0.29, "RPBE": 2.61, "signs": "differ, but only by RPBE's"}, "clean": {"r²SCAN+rVV10": -0.77, "optB88-vdW": -0.56, "RPBE": 1.62}}, "rise_of_the_top_from_the_clean_face_eV": {"r²SCAN+rVV10": 0.25, "optB88-vdW": 0.27, "RPBE": 1.0, "signs": "agree"}, "rates": {"about": "By transition-state theory, at kT/h over the highest in free energy of the top and the two sides, with no tunnelling, diffusion or count of equivalent paths. Where two fragments meet, a constant is per site, and is to be multiplied by both coverages. The adsorbate's atoms vibrate harmonically on a rigid slab, with imaginary modes and those under 50 cm⁻¹ raised to that, which understates the entropy of what is loosely bound. They leave out the layer's own vibrations and the entropy of its arrangements. The products apart have no energy here, so no rise to them is counted.", "°C": [200, 300, 400], "forward": {"rev-vdW-DF2_zero_point_change_to_the_top_eV": -0.07, "rev-vdW-DF2_prefactor_over_the_top_at_300_°C_per_s": "1.6e+12", "log10_rate_constant_per_s": {"rev-vdW-DF2": [-0.4, 1.8, 3.4], "r²SCAN+rVV10": [-0.4, 1.8, 3.4], "optB88-vdW": [-1.7, 0.8, 2.5], "RPBE": [-7.0, -3.6, -1.3], "range": [6.6, 5.4, 4.7], "range_without_RPBE": [1.3, 1.0, 0.9]}}, "from_the_gas": {"about": "Of an ideal gas that is trapped at every collision, and then either leaves or takes this step, on 15 sites a nm². It assumes a free way to where the path begins, which may be a ready hole in the layer, so the real chance may be orders of magnitude lower.", "collisions_per_site_and_s_at_10_Pa": [4100.0, 3700.0, 3400.0], "log10_chance_per_collision_if_the_way_in_is_free": {"rev-vdW-DF2": [-4.3, -4.6, -4.7], "r²SCAN+rVV10": [-0.6, -1.4, -2.0], "optB88-vdW": [-3.0, -3.4, -3.7], "RPBE": [-33.9, -28.9, -25.5], "range": [33.3, 27.5, 23.5], "range_without_RPBE": [3.7, 3.2, 2.7]}}}, "in_rev-vdW-DF2": {"apart": {"Ir(EtCp)(cod)*": "C to 1 Ir"}, "along_the_path": {"before": {"eV_against_the_top_on_the_structures_mesh": -0.9, "parting_Ir1–C10_Å": 2.47, "bonded": "C to 1 Ir (×3)"}, "top": {"eV_against_the_top_on_the_structures_mesh": 0.0, "parting_Ir1–C10_Å": 2.39, "bonded": "C to 1 Ir (×3)"}, "after": {"eV_against_the_top_on_the_structures_mesh": -0.9, "parting_Ir1–C10_Å": 2.63, "bonded": "C to 1 Ir (×3); Ir to a spectator's O"}}, "at_the_top": {"bonds_to_the_slab_Å": {"C10–Ir(s)": [2.27], "C12–Ir(s)": [2.12], "C14–Ir(s)": [2.22]}, "own_bonds_Å": {"C2–C6": 1.52, "C6–C9": 1.5, "Ir1–C10": 2.39, "C9–C10": 1.47, "C10–C12": 1.51, "C12–C14": 1.51, "C9–C16": 1.4, "C14–C16": 1.45, "Ir1–C18": 2.1, "Ir1–C20": 2.09, "C18–C20": 1.44, "C20–C22": 1.51, "C22–C25": 1.54, "Ir1–C28": 2.08, "C25–C28": 1.53, "Ir1–C30": 2.07, "C28–C30": 1.45, "C30–C32": 1.51, "C18–C35": 1.52, "C32–C35": 1.54}, "bader_charge_e": 0.51, "bader_charges_e": {"Ir1": 0.51, "C2": 0.03, "C6": 0.04, "C9": -0.06, "C10": -0.2, "C12": -0.13, "C14": -0.08, "C16": -0.04, "C18": -0.07, "C20": -0.06, "C22": 0.06, "C25": 0.05, "C28": -0.06, "C30": -0.05, "C32": 0.05, "C35": 0.05}, "work_function_eV": {"the_layer_alone": 6.1, "with_it": 4.47}, "wavenumbers_cm-1": "93i 27 44 51 58 69 81 99 111 146 165 176 176 195 223 245 254 261 274 331 379 395 422 428 488 504 520 540 572 589 611 673 679 743 766 778 791 799 821 821 845 855 870 881 891 898 907 922 961 966 970 980 990 993 1001 1027 1045 1050 1057 1070 1108 1140 1150 1165 1179 1191 1211 1218 1219 1230 1249 1278 1282 1282 1313 1317 1336 1342 1348 1368 1383 1395 1416 1427 1433 1440 1442 1448 1454 1466 2713 2727 2881 2914 2920 2933 2948 2955 2962 2971 2974 2993 2997 3003 3018 3019 3024 3040 3045 3051 3106", "to_the_nearest_spectators_Å": ["H5–O(l) 2.48", "H15–C(l) 2.54", "H13–C(l) 2.55"]}}, "notes": ["On the clean face, the saddle's mode hardly changes the reacting Ir–C distance, so it's mainly another motion, such as a turn, a slide or an approach to the slab.", "In RPBE the reactant lies above the free molecule at this structure, so barriers and rates from that state mean little there."], "doubts": ["The barrier to getting through the layer from the gas has no estimate here, and may be what limits this step."], "run_times": ["a search for a fragment's layers with the learned potential PET-MAD (212 atoms): 5,103 s on 16 vCPUs (AMD EPYC).", "anneals by molecular dynamics, and relaxations with a learned potential, and not DFT (168 atoms): 141 s on one shared H100.", "relaxations with a learned potential, and not DFT (168 atoms): 1 s on one shared H100.", "rev-vdW-DF2 relaxation of a slab in our DFT code, 4 runs (168 atoms): 200 to 463 s each on 16 vCPUs (AMD EPYC, Intel Xeon).", "a run of our DFT code that needed more memory, 2 runs (168 atoms): 357 to 475 s each on 16 vCPUs (Intel Xeon).", "rev-vdW-DF2 single point on a slab in our DFT code, with a search for lower electronic states, 2 runs (168 atoms): 722 to 909 s each on 32 vCPUs (AMD EPYC, Intel Xeon).", "a search for a fragment's poses with the learned potential PET-MAD (187 atoms): 888 s on 16 vCPUs (AMD EPYC).", "a search for a step's saddles with the learned potential PET-MAD, 2 runs (187 to 205 atoms): 2,941 to 6,721 s each on 16 vCPUs (AMD EPYC).", "a search for a fragment's poses among spectators with the learned potential PET-MAD (205 atoms): 1,012 s on 16 vCPUs (Intel Xeon).", "rev-vdW-DF2 search for a saddle and its ends in our DFT code, with the learned potential PET-MAD choosing the steps (205 atoms): 3,691 s on 16 vCPUs (AMD EPYC).", "r²SCAN+rVV10 single point on a slab in our DFT code, with a search for lower electronic states (168 atoms): 895 s on 16 vCPUs (AMD EPYC).", "optB88-vdW single point on a slab in our DFT code, with a search for lower electronic states (168 atoms): 353 s on 16 vCPUs (Intel Xeon).", "RPBE single point on a slab in our DFT code, with a search for lower electronic states (168 atoms): 244 s on 16 vCPUs (AMD EPYC).", "rev-vdW-DF2 single point on a slab in our DFT code, with a search for lower electronic states (168 atoms): 229 s on 16 vCPUs (Intel Xeon).", "a run of our DFT code that needed more memory (205 atoms): 1,305 s on 32 vCPUs (Intel Xeon).", "rev-vdW-DF2 single point on a slab in our DFT code, with a search for lower electronic states (205 atoms): 779 s on 60 vCPUs (AMD EPYC).", "r²SCAN+rVV10 single point on a slab in our DFT code, with a search for lower electronic states (205 atoms): 562 s on 32 vCPUs (AMD EPYC).", "optB88-vdW single point on a slab in our DFT code, with a search for lower electronic states (205 atoms): 211 s on 32 vCPUs (AMD EPYC).", "RPBE single point on a slab in our DFT code, with a search for lower electronic states (205 atoms): 144 s on 32 vCPUs (AMD EPYC).", "rev-vdW-DF2 force constants of an adsorbate by finite differences in our DFT code, 7 runs (205 atoms): 2,457 to 5,034 s each on 16 vCPUs (AMD EPYC, Intel Xeon)."]}